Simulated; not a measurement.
{"formula": "Cd4TeSe3", "space_group": "Pmm2", "property": "self-trapping of a carrier as a small polaron", "of": {"carrier": "hole"}, "method": {"name": "r²SCAN+rVV10 supercell at one k-point, searched from several distortions in PBEsol, with the carrier's self-interaction avoided by taking its energy from an orbital of the distorted, neutral cell and its forces from a run with a twentieth of it, and corrected for the cell's size", "program": "VASP 6.6.1, with our DFT code for the permittivities, and pydefect 0.10.1 for the correction", "known_error": "In 34 cases in oxides and halides, of which only three were free holes, it agreed with measurement on whether a carrier traps itself."}, "notes": ["Only a few of the crystal's bonds and sites were distorted, so a trap elsewhere isn't ruled out.", "The values leave out spin–orbit coupling.", "The remaining notes are on the crystal's structure and ground state.", "Without spin–orbit coupling, a narrow gap in r²SCAN+rVV10 of a compound of Sb, Te, Hg or Tl can be too wide as well as too narrow.", "With spin–orbit coupling a gap in r²SCAN+rVV10 is usually too narrow, so it needn't be nearer the real one than the gap without."], "values": {"trapping_energy_eV": 0.0}, "structure": {"cell": {"a": 4.391, "b": 8.786, "c": 6.187}, "sites": [["Cd", "1a", 0, 0, 0], ["Cd", "1b", 0, 0.5, 0.038], ["Cd", "2h", 0.5, 0.2616, 0.5377], ["Te", "1c", 0.5, 0, 0.2792], ["Se", "1d", 0.5, 0.5, 0.278], ["Se", "2g", 0, 0.2585, 0.7789]], "relaxed_in": "r²SCAN+rVV10", "starting_structure": "a calculated one from the Materials Project"}, "ground_state": {"method": "r²SCAN+rVV10", "program": "our DFT code", "energy_above_hull_meV_per_atom": 8, "magnetic_order": "none"}, "notes_on_the_results": {"notes": ["The supercell has 48 atoms, and its images lie 10.7 Å apart. In that cell, at one mean-value k-point, away from Γ, VASP relaxed six starting distortions with PBEsol, in which none bound the hole, and then the likeliest of them with r²SCAN+rVV10. In r²SCAN+rVV10, at that k-point, the undistorted cell's highest filled orbital is 48% on Te, 33% on Se and 19% on Cd, counting only what lies within spheres about the atoms.", "No self-trapped hole was found. Held on a pair of Te that were 4.39 Å apart, it costs 0.44 eV more than a free hole at the valence-band top, and is on the verge of spreading out. So the trapping energy is given as 0. A large polaron, wider than the cell, isn't ruled out.", "A starting distortion around a single atom was calculated for Te, Se and Cd. A lower state may have been missed, since the starting structures covered one of the three sites of Cd. The valence-band top is mixed with Cd's 4d levels, which r²SCAN+rVV10 puts too high. That favours a free hole, so a hole that would trap itself may have been missed."]}, "run_times": {"this_property": ["Our DFT code, r²SCAN single point, 2 runs (8 atoms): 9 s (54 k-points) and 18 s (144 k-points) on 4 vCPUs (Intel Xeon 6975P-C).", "Our DFT code, r²SCAN single point with band energies, 2 runs (8 atoms, 96 k-points): 12 s (bands at 4 k-points) and 19 s (bands at 126 k-points) on 4 vCPUs.", "Our DFT code, r²SCAN DFPT Γ-point phonons, permittivity and Born charges with their ground state (8 atoms, 96 k-points, 350-point k-mesh for the density and further k-points of its own for the field's response): 2.7 min on 16 vCPUs (Intel Xeon).", "pydefect, finite-size charge corrections, 2 runs: 2 to 3 s each on 4 vCPUs (AMD EPYC)."]}}